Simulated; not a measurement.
{"formula": "Nb2Co2InSb", "space_group": "I-42d", "property": "elastic stiffness", "method": {"name": "r²SCAN, from the stresses under strains of about 1% with the atoms relaxed, at 0 K", "program": "dft", "known_error": "In our tests of r²SCAN on semiconductors and insulators without moments, the bulk modulus was typically 6% from the measured one (167 crystals), and the shear modulus 4%, mostly too high (57)."}, "notes": ["The constants are the independent ones, in Voigt's notation, with x along a and y in the plane of a and b.", "The first three moduli are a polycrystal's, as Hill's means of Reuss's and Voigt's bounds, and they give the sound speeds and the Debye temperature. The hydrostatic bulk modulus is a single crystal's, in the limit of zero pressure. The minimum conductivity is Cahill's estimate of what vibrations alone would carry in the same solid fully disordered, at high temperature, and isn't the crystal's.", "An elastically stable crystal can still have unstable vibrations.", "The values leave out spin–orbit coupling.", "The remaining notes are on the crystal's structure and ground state.", "In an intermetallic compound, boride, carbide or silicide of a transition metal, the gap in r²SCAN can be too wide as well as too narrow."], "structure": {"cell": {"a": 5.924, "c": 11.856}, "sites": [["Nb", "8c", 0, 0, 0.2473], ["Co", "8d", 0.2622, 0.25, 0.125], ["In", "4a", 0, 0, 0], ["Sb", "4b", 0, 0, 0.5]], "relaxed_in": "r²SCAN", "starting_structure": "a calculated one from the Open Quantum Materials Database"}, "values": {"bulk_modulus_GPa": 167, "shear_modulus_GPa": 82.8, "young_modulus_GPa": 213, "poisson_ratio": 0.29, "elastically_stable": true, "elastic_constants_GPa": {"C11": 313, "C12": 93.4, "C13": 94.5, "C33": 312, "C44": 68.5, "C66": 69.0}, "density_g_per_cm3": 8.62, "hydrostatic_bulk_modulus_GPa": 167, "bulk_modulus_bounds_GPa": [167, 167], "shear_modulus_bounds_GPa": [80.6, 84.9], "universal_anisotropy_index": 0.26, "bulk_over_shear_modulus": 2.02, "young_moduli_along_x_y_z_GPa": [270, 270, 268], "linear_compressibilities_along_x_y_z_per_TPa": [2.0, 2.0, 2.0], "longitudinal_sound_speed_km_per_s": 5.67, "transverse_sound_speed_km_per_s": 3.1, "mean_sound_speed_km_per_s": 3.46, "debye_temperature_K": 397, "minimum_lattice_thermal_conductivity_W_per_m_K": 0.99}, "ground_state": {"method": "r²SCAN", "program": "dft", "energy_above_hull_meV_per_atom": 0, "magnetic_order": "none"}, "run_times": {"this_property": ["r²SCAN relaxation in a fixed cell for the elastic constants, 4 runs (12 atoms, 245 k-points, 4 steps): 20 to 40 s each on 16 vCPUs (AMD EPYC), summing to 2.0 min."]}}